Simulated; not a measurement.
{"material": "amorphous Al₂₉Zr₂₉La₂₅Hf₁₇ oxide", "family": "amorphous high-κ oxides", "design": {"base": "Zr", "second": "Hf", "second_percent": 17, "third": "Al", "third_percent": 29, "fourth": "La", "fourth_percent": 25, "nitrogen": 0}, "nominal_atomic_percent": {"Al": 10.62, "Hf": 6.23, "La": 9.16, "O": 63.37, "Zr": 10.62}, "method": "One cell of this glass, which learned potentials quenched from the melt and DFT then relaxed. One cell's values scatter about the glass's. Springs kept the hot anions from pairing. So fast a quench leaves more disorder than a real glass has, and the composition may really crystallise or unmix. VASP then calculated the cells in r²SCAN+rVV10 at one k-point, without spin. A cell counts as relaxed if no force is over 0.15 eV/Å. A learned potential proposes how the ions follow a strain or a field, and directions in which it slides are pinned. That can leave one cell's modulus a fifth too high. The moduli are Voigt's averages, an upper bound. Neighbours are counted within 1.32 times the cation's usual distance to its three nearest anions, and their means are over the cations. The mean bond length averages each kind of bond's median. The formation energy is from the elements' crystals and molecules, whose runs had their own cutoff and k-meshes, with no correction. The electrons' responses are plain r²SCAN's. The spectrum is of independent electrons on a finer mesh, with the empty bands raised by HSE06's shift. Tauc's line is fitted where α is 30,000 to 200,000 per cm, and no gap is given where it ends well below the cells' lowest transitions. The index is at 633 nm, from ε∞ in a finite field, with that spectrum's dispersion.", "check_against_measurements": {"summary": "Against measurements on dense films and bulk glasses of oxides and oxynitrides, this method's mean error, and its root-mean-square error in a change, were: density 1% low and 5% (45 cases); Young's modulus 18% low and 21% (29 cases); index 1% high and 3% (34 cases); dielectric constant κ 3% low and 37% (76 cases); Tauc gap 13% low and 23% (31 cases, and 1 with no value). Over amorphous materials of all sorts, they were 1% high and 2% for 50 bond lengths, and 1% high and 13% for 53 coordination numbers. No formation energy or thermal conductivity was compared.", "properties": {"density": {"bar": "met", "least_change_taken_as_resolved": "12%"}, "Young's modulus": {"bar": "missed, with an error in a change of 21% (23% among films), against a bar of 11% and 64% for predicting no change", "least_change_taken_as_resolved": "26%"}, "refractive index": {"bar": "missed, with an error in a change of 4.1% among films, against a bar of 3.5% and 19% for predicting no change", "least_change_taken_as_resolved": "7%"}, "dielectric constant κ": {"bar": "missed, with an error in a change of 37% (45% among films), against a bar of 15% and 90% for predicting no change", "least_change_taken_as_resolved": "57%"}, "Tauc gap": {"bar": "missed, with an error in a change of 23%, against a bar of 9% and 39% for predicting no change", "least_change_taken_as_resolved": "26%"}, "mean bond length": {"bar": "missed, with an error in a change of 2.7% among films, against a bar of 2% and 22% for predicting no change", "least_change_taken_as_resolved": "4%"}, "mean coordination number": {"bar": "missed, with an error in a change of 13% (15% among films), against a bar of 10% and 69% for predicting no change", "least_change_taken_as_resolved": "17%"}}}, "atoms_in_the_cell": {"Al": 11, "Hf": 6, "La": 9, "O": 64, "Zr": 11}, "density_g_per_cm3": 5.829, "youngs_modulus_gpa": 131.908, "mean_coordination": 6.027, "mean_bond_length_angstrom": 2.16, "formation_energy_ev_per_atom": -3.599, "bulk_modulus_gpa": 113.882, "shear_modulus_gpa": 50.464, "failures": [], "structure_from_the_learned_potential": {"cubic_cell_side_angstrom": 10.977, "positions_angstrom": {"Al": [[0.376, 0.981, 10.859], [4.506, 8.636, 3.21], [0.679, 5.532, 0.231], [2.024, 3.077, 9.772], [0.213, 9.836, 4.233], [8.011, 4.618, 2.817], [1.695, 7.699, 2.278], [9.99, 1.517, 7.084], [1.561, 0.369, 8.123], [3.32, 5.968, 4.23], [10.552, 9.97, 1.453]], "Hf": [[9.429, 3.841, 5.453], [0.428, 8.401, 7.447], [5.597, 6.359, 1.558], [4.022, 2.268, 7.055], [5.548, 3.163, 3.835], [6.141, 7.514, 9.282]], "La": [[6.296, 5.595, 6.083], [5.266, 4.143, 9.975], [8.83, 9.739, 9.495], [2.993, 0.4, 2.002], [2.824, 8.616, 10.336], [9.374, 5.041, 8.741], [8.28, 1.906, 0.251], [1.636, 5.164, 7.301], [10.151, 6.967, 4.224]], "O": [[5.438, 2.077, 8.699], [6.537, 1.446, 4.115], [3.078, 8.743, 2.119], [3.755, 4.302, 3.872], [5.557, 5.769, 8.405], [6.907, 9.513, 8.231], [7.971, 4.157, 6.989], [8.806, 1.101, 8.337], [1.417, 7.078, 0.637], [10.631, 5.395, 5.878], [10.744, 2.459, 0.573], [5.511, 3.288, 6.137], [4.156, 9.166, 4.999], [9.897, 5.598, 0.093], [7.106, 8.651, 10.862], [7.503, 4.163, 4.476], [5.964, 7.785, 6.741], [9.523, 9.146, 7.369], [8.65, 3.024, 2.194], [6.817, 0.247, 10.304], [1.101, 4.562, 1.657], [3.612, 6.191, 5.962], [10.726, 2.561, 4.48], [2.347, 7.608, 7.823], [8.211, 7.103, 9.204], [2.821, 2.569, 0.252], [3.785, 1.469, 5.01], [8.7, 1.666, 5.8], [7.962, 6.364, 2.281], [1.641, 10.862, 4.191], [10.205, 0.133, 2.842], [10.938, 6.689, 8.25], [4.057, 5.145, 0.951], [7.027, 9.976, 4.823], [1.81, 6.535, 3.583], [4.489, 8.931, 8.579], [4.518, 2.319, 2.307], [4.716, 7.391, 10.767], [1.727, 2.335, 2.921], [0.686, 8.537, 5.488], [9.788, 4.79, 3.455], [3.29, 0.485, 7.903], [2.271, 3.049, 6.31], [7.604, 0.114, 2.01], [4.642, 6.832, 3.497], [4.401, 10.476, 10.889], [4.925, 10.441, 2.888], [3.258, 3.546, 8.585], [5.915, 8.324, 2.107], [1.009, 9.826, 8.783], [6.745, 5.882, 10.92], [5.768, 0.598, 6.846], [9.441, 9.686, 4.747], [9.707, 8.607, 0.668], [1.108, 1.569, 9.356], [8.232, 7.05, 5.596], [1.114, 4.592, 9.757], [10.394, 3.222, 7.269], [0.326, 8.768, 2.745], [1.184, 10.607, 0.709], [6.233, 4.454, 2.366], [7.572, 3.33, 9.428], [9.83, 0.14, 0.064], [0.549, 0.711, 6.695]], "Zr": [[8.405, 0.325, 3.905], [5.371, 10.838, 8.888], [6.161, 10.062, 1.062], [10.766, 3.199, 2.458], [7.839, 8.839, 6.297], [3.971, 8.086, 6.71], [5.261, 0.052, 4.908], [7.251, 2.322, 7.605], [8.518, 7.03, 0.436], [1.589, 1.738, 4.922], [3.049, 3.738, 1.92]]}}, "structure_relaxed_by_dft": {"cubic_cell_side_angstrom": 10.979, "positions_angstrom": {"Al": [[0.401, 0.964, 10.858], [4.524, 8.637, 3.213], [0.673, 5.537, 0.226], [2.023, 3.075, 9.78], [0.211, 9.838, 4.229], [8.004, 4.619, 2.806], [1.703, 7.697, 2.282], [9.994, 1.541, 7.117], [1.558, 0.368, 8.117], [3.324, 5.963, 4.237], [10.558, 9.96, 1.453]], "Hf": [[9.431, 3.845, 5.449], [0.439, 8.396, 7.447], [5.574, 6.359, 1.558], [4.022, 2.267, 7.05], [5.552, 3.158, 3.838], [6.129, 7.505, 9.279]], "La": [[6.294, 5.604, 6.075], [5.252, 4.144, 9.98], [8.817, 9.747, 9.498], [3.003, 0.399, 2.013], [2.819, 8.637, 10.348], [9.345, 5.071, 8.733], [8.311, 1.9, 0.213], [1.631, 5.145, 7.305], [10.148, 6.963, 4.223]], "O": [[5.423, 2.07, 8.705], [6.544, 1.441, 4.11], [3.09, 8.741, 2.126], [3.765, 4.302, 3.874], [5.563, 5.752, 8.402], [6.914, 9.58, 8.189], [7.973, 4.175, 6.984], [8.813, 1.131, 8.377], [1.42, 7.082, 0.636], [10.665, 5.387, 5.856], [10.768, 2.437, 0.578], [5.516, 3.295, 6.137], [4.188, 9.156, 4.996], [9.894, 5.611, 0.092], [7.086, 8.651, 10.845], [7.5, 4.149, 4.464], [5.971, 7.79, 6.783], [9.53, 9.126, 7.387], [8.649, 3.043, 2.156], [6.811, 0.26, 10.321], [1.088, 4.564, 1.655], [3.625, 6.199, 5.965], [10.696, 2.532, 4.471], [2.352, 7.616, 7.834], [8.2, 7.122, 9.19], [2.823, 2.57, 0.26], [3.79, 1.473, 5.003], [8.686, 1.696, 5.849], [7.984, 6.36, 2.282], [1.651, 10.856, 4.197], [10.222, 0.109, 2.854], [10.935, 6.679, 8.235], [4.051, 5.135, 0.948], [7.032, 9.984, 4.841], [1.814, 6.524, 3.58], [4.5, 8.937, 8.588], [4.516, 2.324, 2.311], [4.7, 7.377, 10.764], [1.722, 2.34, 2.93], [0.689, 8.541, 5.488], [9.774, 4.778, 3.466], [3.283, 0.48, 7.871], [2.271, 3.055, 6.289], [7.627, 0.093, 2.016], [4.644, 6.829, 3.494], [4.398, 10.482, 10.902], [4.944, 10.438, 2.889], [3.249, 3.532, 8.583], [5.928, 8.317, 2.106], [1.001, 9.83, 8.783], [6.736, 5.899, 10.92], [5.754, 0.628, 6.841], [9.441, 9.687, 4.764], [9.695, 8.61, 0.675], [1.12, 1.567, 9.355], [8.239, 7.037, 5.601], [1.117, 4.592, 9.764], [10.409, 3.246, 7.28], [0.329, 8.756, 2.745], [1.201, 10.588, 0.709], [6.228, 4.46, 2.357], [7.548, 3.332, 9.433], [9.858, 0.125, 0.067], [0.537, 0.725, 6.701]], "Zr": [[8.411, 0.325, 3.907], [5.376, 10.851, 8.885], [6.162, 10.067, 1.064], [10.755, 3.196, 2.455], [7.85, 8.839, 6.306], [3.973, 8.088, 6.719], [5.262, 0.054, 4.913], [7.245, 2.336, 7.602], [8.504, 7.036, 0.437], [1.574, 1.734, 4.921], [3.035, 3.74, 1.932]]}}, "run_times": ["melt and quench on the learned potential PET-MAD-S 1.6 (with VASP's single points, to correct its pressure), 6 runs (101 atoms): 9,499 to 10,037 s each on 4 vCPUs (AMD EPYC).", "r²SCAN+rVV10 relaxation in VASP, 6 runs (101 atoms): 288 to 2,576 s each on 16 vCPUs (AMD EPYC, Intel Xeon).", "r²SCAN response to a field in VASP, 4 runs (101 atoms): 2,012 to 4,145 s each on 16 vCPUs (AMD EPYC, Intel Xeon).", "r²SCAN+rVV10 force constants in VASP, 4 runs (101 atoms): 716 to 1,916 s each on 16 vCPUs (AMD EPYC, Intel Xeon).", "r²SCAN+rVV10 elastic constants in VASP, 6 runs (101 atoms): 792 to 3,445 s each on 16 vCPUs (AMD EPYC, Intel Xeon).", "HSE06 levels in VASP, 4 runs (101 atoms): 356 to 636 s each on 16 vCPUs (AMD EPYC).", "r²SCAN optical spectrum in VASP, 4 runs (101 atoms): 772 to 1,468 s each on 16 vCPUs (AMD EPYC, Intel Xeon)."]}